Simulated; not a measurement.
{"formula": "CaFe3O5", "space_group": "Cmcm", "property": "Bader charges", "method": {"name": "r²SCAN+U (U = 2.5 eV on Fe), with Bader's analysis of the density", "program": "our DFT code", "known_error": "In our tests on over 100 crystals, our DFT code's and VASP's mean charges of an element differed by 0.01 e in the median, and by about 0.3 e at most, in perchlorates, where our DFT code's match a calculation with all the electrons."}, "notes": ["Sites are numbered by element in the order of the structure's list, and are given only where an element's atoms differ by 0.05 e or more.", "A Bader charge is not an oxidation state: in a salt it's usually smaller, and in an alloy it also counts how the atoms share the space.", "Our own script averages the atoms' charges, and gives any maximum of the density on a bond between two like atoms of a non-metal or metalloid to those atoms.", "The remaining notes are on the crystal's structure and ground state.", "In our tests on oxides, the gap in r²SCAN with a U missed measured ones by 0.5 eV on average, and was about as often too wide as too narrow.", "r²SCAN+U can choose the wrong magnetic order, or give one to a crystal that really has none."], "caution": "The crystal's structure or ground state is in some doubt; see the notes after the results.", "values": {"mean_charges_e": {"Ca": 1.57, "Fe": 1.73, "O": -1.35}, "charges_of_unlike_sites_e": {"Fe1": 1.44, "Fe2": 1.87, "O1": -1.3, "O2": -1.37, "O3": -1.36}, "mean_basin_volumes_Å3": {"Ca": 10.9, "Fe": 8.2, "O": 12.2}}, "structure": {"cell": {"a": 3.032, "b": 10.109, "c": 12.584}, "sites": [["Ca", "4c", 0, 0.4785, 0.25], ["Fe", "4a", 0, 0, 0], ["Fe", "8f", 0, 0.2669, 0.6101], ["O", "4c", 0, 0.8074, 0.25], ["O", "8f", 0, 0.0969, 0.1357], ["O", "8f", 0, 0.3485, 0.0528]], "relaxed_in": "r²SCAN+U (U = 2.5 eV on Fe)", "starting_structure": "a measured one from the Crystallography Open Database"}, "ground_state": {"method": "r²SCAN+U", "program": "our DFT code", "energy_above_hull_meV_per_atom": 0, "magnetic_order": "antiferromagnetic"}, "notes_on_the_results": {"notes": ["The remaining notes are on the crystal's structure and ground state.", "The lowest calculated mixture of competing phases rests on the fitted energy of Fe, with which that metal's compounds are usually off by 0.1 eV for each of its atoms, and seldom by over 0.3. Alloys and other metal-rich compounds of Fe are left out in r²SCAN+U, and one of them might lower the mixture.", "In its magnetic order, a distortion shifts atoms by up to 0.01 Å, which is averaged out in the structure that is given."]}, "run_times": {"this_property": ["Our DFT code, r²SCAN+U single point with Bader charges (36 atoms, 96 k-points, spin-polarised): 70 s on 16 vCPUs (AMD EPYC)."]}}